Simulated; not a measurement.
{"formula": "Co3Si", "space_group": "Fm-3m", "property": "orbital make-up of the electronic states", "method": {"name": "r²SCAN, with Löwdin's projections of the states", "program": "our DFT code", "known_error": "In our tests on 61 crystals, our DFT code and VASP agreed within 0.05 eV on a centre and 1 point on a share nine times in ten, but another choice of orbitals often changes a share by 10 to 60% of itself, and typically moves a centre by 0.1 eV, or by 0.3 for an early metal's d and 0.7 for a metal's p."}, "notes": ["Our DFT code projects the states on free atoms' orbitals, made orthogonal by Löwdin's method, and our own script averages over energy, so counts and shares are approximate.", "A shell's centre is the mean energy of the middle 80% of its filled states, over all its element's atoms, and its marks are the means around their 10% and 90% points. Its count includes its share of the bonds, so a formally empty shell has one too.", "Energies are from the Fermi level, and states are counted down to −12 eV, or −17 for Si 3p. A shell may have gaps between its marks, so its centre is a mean and needn't be a level. Weight in a distant band can pull a mark far out, and the centre too.", "Densities of states are of both spins, and are converged to about 5%, except beside narrow peaks and in dips. Those at the Fermi level are averaged over about 0.1 eV, so beside a steep edge they take in its tail.", "The rest of the states lies in shells that aren't named, such as most elements' outer s, or in no orbital, as between the atoms. Most metals' empty p shells aren't projected on, so their neighbours' counts and shares take in part of that weight.", "The remaining notes are on the crystal's structure and ground state.", "r²SCAN can give a metal moments that are too large, or that the real one lacks, and can choose the wrong order."], "caution": "The crystal's structure or ground state is in some doubt; see the notes after the results.", "structure": {"cell": {"a": 5.543}, "sites": [["Co", "4a", 0, 0, 0], ["Co", "8c", 0.25, 0.25, 0.25], ["Si", "4b", 0.5, 0.5, 0.5]], "relaxed_in": "r²SCAN", "starting_structure": "a calculated one from the Alexandria database"}, "values": {"filled_shells": {"Co 3d": {"electrons_per_atom": 7.9, "centre_eV": -2.74, "lower_mark_eV": -5.0, "upper_mark_eV": -1.0}, "Si 3p": {"electrons_per_atom": 3.2, "centre_eV": -5.08, "lower_mark_eV": -7.3, "upper_mark_eV": -1.7}}, "states_at_the_fermi_level_per_eV_per_atom": 0.7, "mean_states_per_eV_per_atom_in_ranges_from_the_fermi_level": {"−1.5 to 0 eV": 0.81, "−0.3 to 0 eV": 0.81, "0 to 0.3 eV": 0.58, "0 to 1.5 eV": 0.73}, "shares_at_the_fermi_level_percent": {"Co 3d": 85, "Si 3p": 8, "the rest": 7}, "states_at_the_fermi_level_per_eV_per_atom_of_its_element": {"Co 3d": 0.8, "Si 3p": 0.22}}, "ground_state": {"method": "r²SCAN", "program": "our DFT code", "energy_above_hull_meV_per_atom": 0, "magnetic_order": "ferromagnetic"}, "notes_on_the_results": {"notes": ["Within 1.5 eV of the Fermi level the density of states, per eV and atom and averaged over about 0.1 eV, is highest (1.61) at +0.85 eV. It stays above half of that from +0.58 to +1.03 eV. Within 1.5 eV of the Fermi level it is lowest (0.35) at +1.40 eV.", "The remaining notes are on the crystal's structure and ground state.", "The crystal's relaxation moved far from the starting structure.", "The crystal's relaxation began in space group I4/mmm with 4 atoms in the primitive cell, and ended within 0.03 Å of the higher symmetry of space group Fm-3m."]}, "run_times": {"this_property": ["Our DFT code, r²SCAN single point with density of states (4 atoms, 11×11×11 k-mesh, 20×20×20 k-mesh for the density of states, spin-polarised): 30 s on 4 vCPUs (AMD EPYC)."]}}